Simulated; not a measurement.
{"formula": "Rb2SrCd2S4", "space_group": "C2/m", "property": "orbital make-up of the electronic states", "method": {"name": "r²SCAN+rVV10, with Löwdin's projections of the states", "program": "our DFT code", "known_error": "In our tests on 61 crystals, our DFT code and VASP agreed within 0.05 eV on a centre and 1 point on a share nine times in ten, but another choice of orbitals often changes a share by 10 to 60% of itself, and typically moves a centre by 0.1 eV, or by 0.3 for an early metal's d and 0.7 for a metal's p."}, "notes": ["Our DFT code projects the states on free atoms' orbitals, made orthogonal by Löwdin's method, and our own script averages over energy, so counts and shares are approximate.", "A shell's centre is the mean energy of the middle 80% of its filled states, over all its element's atoms, and its marks are the means around their 10% and 90% points. Its count includes its share of the bonds, so a formally empty shell has one too.", "In our tests against measurement (in arXiv:1505.05245 and arXiv:2007.11150), r²SCAN put the d states of Zn and Cd 1.6 to 3.2 eV too high.", "Energies are from the valence-band top, and states are counted down to −17 eV. A shell may have gaps between its marks, so its centre is a mean and needn't be a level. Weight in a distant band can pull a mark far out, and the centre too.", "The shares of the highest filled and the lowest empty state are means over any states that are degenerate with them. Those within 0.3 eV can differ, since a flatter band nearby can outweigh that state.", "The empty d shell of Sr is projected on for the shares, and not for the counts.", "The d shell of Sr is wide enough to take in part of the neighbours' states, so its weight in the filled states can be too high.", "These states are calculated without spin–orbit coupling, which would split Rb 4p.", "The remaining notes are on the crystal's structure and ground state.", "The gap in r²SCAN+rVV10 is typically 20 to 30% too narrow, by our tests."], "caution": "Some of these results are doubtful; see the notes after them.", "structure": {"cell": {"a": 16.087, "b": 4.239, "c": 7.907, "beta": 109.7}, "sites": [["Rb", "4i", 0.1237, 0, 0.543], ["Sr", "2a", 0, 0, 0], ["Cd", "4i", 0.3294, 0, 0.0216], ["S", "4i", 0.2077, 0, 0.18], ["S", "4i", 0.4796, 0, 0.2435]], "relaxed_in": "r²SCAN+rVV10", "starting_structure": "a calculated one from the Alexandria database"}, "values": {"filled_shells": {"Rb 4p": {"electrons_per_atom": 6.0, "centre_eV": -10.42, "lower_mark_eV": -10.7, "upper_mark_eV": -10.3}, "Cd 4d": {"electrons_per_atom": 10.0, "centre_eV": -7.9, "lower_mark_eV": -8.2, "upper_mark_eV": -7.6}, "S 3p": {"electrons_per_atom": 5.3, "centre_eV": -1.53, "lower_mark_eV": -3.7, "upper_mark_eV": -0.5}}, "shares_within_0.3_eV_of_the_valence_band_top_percent": {"S 3p": 94, "Sr 4d": 1, "Cd 4d": 1, "the rest": 3}, "shares_within_0.3_eV_of_the_conduction_band_bottom_percent": {"S 3p": 17, "Sr 4d": 4, "the rest": 79}, "shares_of_the_highest_filled_state_percent": {"S 3p": 95, "Cd 4d": 1, "the rest": 3}, "shares_of_the_lowest_empty_state_percent": {"S 3p": 12, "Sr 4d": 4, "the rest": 84}}, "ground_state": {"method": "r²SCAN+rVV10", "program": "our DFT code", "energy_above_hull_meV_per_atom": 13, "magnetic_order": "none"}, "notes_on_the_results": {"notes": ["The highest energy at which Rb 4p holds most of the states is −10.21 eV, and the next band begins 1.95 eV above that.", "The rest of the states lies in shells that aren't named, such as most elements' outer s, or in no orbital, as between the atoms. At the conduction-band bottom it is so large that the named shells are a poor description. Most metals' empty p shells aren't projected on, so their neighbours' counts and shares take in part of that weight."]}, "run_times": {"this_property": ["Our DFT code, r²SCAN+rVV10 single point with density of states, 2 runs (9 atoms, 144 k-points, 1,568-point k-mesh for the density of states): 49 to 69 s each on 16 vCPUs (Intel Xeon).", "Of these, the runs added for the analysis of the shells (methods run: r²SCAN+rVV10) used 13 vCPU-minutes.", "Of these, the runs added for the analysis of the band edges (methods run: r²SCAN+rVV10) used 18 vCPU-minutes.", "A calculation may also rest on runs that weren't added for it."]}}